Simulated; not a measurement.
{"formula": "K2TlMnBr6", "space_group": "P-1", "property": "band gap", "method": {"name": "HSE06, without phonons or spin–orbit coupling, but for the values that name the coupling", "program": "dft", "known_error": "In our tests on 44 magnetic insulators of 3d metals, HSE06 missed the measured gap, mostly an edge of absorption, by 0.7 eV on average, and was usually too wide."}, "notes": ["Whether the gap is direct is judged in the zone of the magnetic cell, which is twice as large as the crystal's primitive cell and folds its bands.", "HSE06 can hold up moments and open a false gap in a compound that is really a metal, as many with one d electron or a mixed valence are.", "That is with the moments along c, and is only an estimate, since a magnet's band edges may be other states in the two methods.", "The remaining notes are on the crystal's structure and ground state.", "r²SCAN+U+rVV10 can choose the wrong magnetic order, or give one to a crystal that really has none."], "caution": "The crystal's structure or ground state is in some doubt; see the notes after the results.", "structure": {"cell": {"a": 7.279, "b": 13.304, "c": 13.541, "alpha": 73.57, "beta": 89.18, "gamma": 89.11}, "sites": [["K", "2i", 0.0193, 0.1659, 0.5806], ["K", "2i", 0.04, 0.6771, 0.072], ["K", "2i", 0.4541, 0.4071, 0.323], ["K", "2i", 0.4622, 0.9346, 0.8382], ["Tl", "1a", 0, 0, 0], ["Tl", "1e", 0.5, 0.5, 0], ["Tl", "1f", 0.5, 0, 0.5], ["Tl", "1g", 0, 0.5, 0.5], ["Mn", "2i", 0.012, 0.743, 0.7516], ["Mn", "2i", 0.4748, 0.2574, 0.748], ["Br", "2i", 0.107, 0.1406, 0.1383], ["Br", "2i", 0.1149, 0.6413, 0.6089], ["Br", "2i", 0.1453, 0.4249, 0.1404], ["Br", "2i", 0.1817, 0.1463, 0.7993], ["Br", "2i", 0.1898, 0.9276, 0.6151], ["Br", "2i", 0.2012, 0.6271, 0.3273], ["Br", "2i", 0.2896, 0.1708, 0.3785], ["Br", "2i", 0.3107, 0.3779, 0.5598], ["Br", "2i", 0.3228, 0.7038, 0.8442], ["Br", "2i", 0.3475, 0.8562, 0.0922], ["Br", "2i", 0.3614, 0.396, 0.8321], ["Br", "2i", 0.413, 0.875, 0.3687]], "relaxed_in": "r²SCAN+U+rVV10 (U = 1.7 eV on Mn)", "starting_structure": "a calculated one from the Alexandria database"}, "values": {"band_gap_eV": 0.57, "gap_type": "indirect", "least_direct_gap_eV": 0.62, "band_gap_with_spin_orbit_eV": 0.57, "sizes_of_the_largest_moments_within_atomic_spheres_μB": {"Mn": 4.47}}, "ground_state": {"method": "r²SCAN+U+rVV10", "program": "dft", "energy_above_hull_meV_per_atom": 38, "band_gap_eV": 0.24, "band_gap_with_spin_orbit_eV": 0.24, "magnetic_order": "antiferromagnetic"}, "notes_on_the_results": {"notes": ["Spin–orbit coupling doesn't change the gap in r²SCAN+U+rVV10 on this structure, and so is taken not to change HSE06's.", "The coupling changes the ground state's gap by at most a third, and on average narrows its direct gaps by under a third of the least one, so the bands are taken not to be inverted by it.", "The remaining notes are on the crystal's structure and ground state.", "The crystal's relaxation began in space group P2_1/c with 20 atoms in the primitive cell, and didn't keep that symmetry.", "Against the structure on which the magnetic orders were first compared, the lowest one's relaxation strains the crystal by up to 2.1% and shifts atoms by up to 0.43 Å.", "The ground state's band edges weren't searched for again with spin–orbit coupling, so its gap with that may be too wide."]}, "run_times": {"this_property": ["HSE06 single point with band energies, 2 runs (80 atoms, 4 k-points, bands at 1 k-point, spin-polarised): 4.4 to 6.3 min each on 32 vCPUs (Intel Xeon).", "PBEsol+U single point, 2 runs (80 atoms, 2 k-points, spin-polarised): 23 to 35 s each on 16 vCPUs (Intel Xeon).", "PBEsol+U search for the lowest filling of the orbitals (80 atoms, 2 k-points, spin-polarised, light settings): 49 s on 16 vCPUs (Intel Xeon).", "Together these used 6.2 vCPU-hours."]}}